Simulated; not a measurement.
{"formula": "MgRuO4", "space_group": "Pnc2", "property": "orbital make-up of the electronic states", "method": {"name": "r²SCAN, with Löwdin's projections of the states", "program": "our DFT code", "known_error": "In our tests on 61 crystals, our DFT code and VASP agreed within 0.05 eV on a centre and 1 point on a share nine times in ten, but another choice of orbitals often changes a share by 10 to 60% of itself, and typically moves a centre by 0.1 eV, or by 0.3 for an early metal's d and 0.7 for a metal's p."}, "notes": ["Our DFT code projects the states on free atoms' orbitals, made orthogonal by Löwdin's method, and our own script averages over energy, so counts and shares are approximate.", "A shell's centre is the mean energy of the middle 80% of its filled states, over all its element's atoms, and its marks are the means around their 10% and 90% points. Its count includes its share of the bonds, so a formally empty shell has one too.", "What a shell has below the lowest energy that is counted, as in the 2s bands of N, O and F, is left out, so its count can be short.", "Energies are from the Fermi level, and states are counted down to −12 eV. A shell may have gaps between its marks, so its centre is a mean and needn't be a level. Weight in a distant band can pull a mark far out, and the centre too.", "Densities of states are of both spins, and are converged to about 5%, except beside narrow peaks and in dips. Those at the Fermi level are averaged over about 0.1 eV, so beside a steep edge they take in its tail.", "The rest of the states lies in shells that aren't named, such as most elements' outer s, or in no orbital, as between the atoms. Most metals' empty p shells aren't projected on, so their neighbours' counts and shares take in part of that weight.", "The remaining notes are on the crystal's structure and ground state.", "Without a U, r²SCAN can turn an insulating oxide or halide with moments into a metal.", "r²SCAN can give a metal moments that are too large, or that the real one lacks, and can choose the wrong order."], "caution": "The crystal's structure or ground state is in some doubt; see the notes after the results.", "structure": {"cell": {"a": 5.055, "b": 4.494, "c": 5.57}, "sites": [["Mg", "2a", 0, 0, 0], ["Ru", "2b", 0.5, 0, 0.3114], ["O", "4c", 0.1896, 0.2097, 0.2848], ["O", "4c", 0.3478, 0.744, 0.5444]], "relaxed_in": "r²SCAN", "starting_structure": "a calculated one from the Alexandria database"}, "values": {"filled_shells": {"Ru 4d": {"electrons_per_atom": 5.4, "centre_eV": -4.86, "lower_mark_eV": -7.1, "upper_mark_eV": -0.7}, "O 2p": {"electrons_per_atom": 4.9, "centre_eV": -3.42, "lower_mark_eV": -6.5, "upper_mark_eV": -1.3}}, "states_at_the_fermi_level_per_eV_per_atom": 0.28, "mean_states_per_eV_per_atom_in_ranges_from_the_fermi_level": {"−1.5 to 0 eV": 0.37, "−0.3 to 0 eV": 0.5, "0 to 0.3 eV": 0.34, "0 to 1.5 eV": 0.44}, "shares_at_the_fermi_level_percent": {"O 2p": 58, "Ru 4d": 39, "the rest": 3}, "states_at_the_fermi_level_per_eV_per_atom_of_its_element": {"Ru 4d": 0.65, "O 2p": 0.24}}, "ground_state": {"method": "r²SCAN", "program": "our DFT code", "energy_above_hull_meV_per_atom": 76, "magnetic_order": "antiferromagnetic"}, "notes_on_the_results": {"notes": ["Within 1.5 eV of the Fermi level the density of states, per eV and atom and averaged over about 0.1 eV, is highest (0.95) at −1.45 eV. Within 1.5 eV of the Fermi level it is lowest (0.041) at the upper end of that range.", "The remaining notes are on the crystal's structure and ground state.", "The ground state leaves out spin–orbit coupling, which is strong on Ru, and can change or remove the moments, and with them the order and any gap."]}, "run_times": {"this_property": ["Our DFT code, r²SCAN single point with density of states (12 atoms, 392 k-points, 2,340-point k-mesh for the density of states, spin-polarised): 2.1 min on 16 vCPUs (AMD EPYC)."]}}